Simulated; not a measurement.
{"reaction": "BH2(iBu) → BH + isobutane", "what": "Reductive elimination of H–iBu from isobutylborane, in the gas", "ligands": {"iBu": "isobutyl"}, "about": "Each species is calculated as one uncharged molecule in vacuum, in its lowest form found, whatever its form in a real solid, liquid or vapour. Molecules are chosen to fill series, and some have never been made.", "series": ["Reductive elimination of H–iBu from MH2(iBu), in the gas", "Reductive elimination of H–X from BH2X, in the gas"], "method": {"program": "The DFT code, in Gaussian basis sets, with all electrons and scalar relativity (X2C).", "structures": "Shapes, conformers and spins were searched with the learned potential OrbMol-v2. The lowest few of each spin were then relaxed in PBE0-D3(BJ), which also gave the harmonic vibrations. That used x2c-TZVPPall on C and H, and the energies' basis on other atoms.", "energies": "Single points on those structures, each with a search for lower electronic states, in x2c-TZVPPall (quadruple zeta from K on) with added diffuse functions, and with no counterpoise correction. Open shells are unrestricted, and so is a singlet where that lowers it. Each species has the spin that is lowest in ωB97M-V, which is the main method. ωB97M(2) is a double hybrid.", "CCSD(T)": "On restricted Hartree–Fock orbitals, in x2c-TZVPPall, plus MP2's change on going to x2c-QZVPPall with added diffuse functions. Hf to Hg instead have cc-pwCVTZ-PP and cc-pwCVQZ-PP, with core potentials. The valence is correlated, with any shells just under it, and the rest is frozen. It isn't extrapolated to a complete basis.", "thermal_terms": "An ideal gas at 1 bar, of rigid rotors with PBE0-D3(BJ)'s unscaled harmonic vibrations. The entropy of modes under about 100 cm⁻¹ is damped by Grimme's formula. Only one conformer counts, so entropies and free energies of floppy molecules are rough. All the methods share these terms, and the spin–orbit shift.", "charges_and_bond_orders": "Intrinsic charges and spin populations come from the DFT code's own form of intrinsic atomic orbitals, and bond orders are Wiberg–Mayer indices in similar orbitals.", "spin_orbit_coupling": "Only degenerate radicals' first-order lowering is counted, from their PBE0 orbitals, or for a free atom from the DFT code's built-in PBE atom."}, "check_against_measurements": "This reaction counts as unchecked, as the check had too few cases like it. On 16 measured enthalpies of reductive elimination (of H2, CH4, SiH4 or a halogen, mostly from groups 13 and 14), ωB97M-V is off by a mean of 11 kJ/mol (3.7%), and passes the marks that were set beforehand.", "check_of_the_search": "Of 139 random reactions that were searched again, with 2.5 times the effort and other random starts, 0 of 263 species and 2 of 32 saddles came out over 4 kJ/mol lower. The largest fall in a barrier was 41 kJ/mol (13%). The reaction enthalpies moved by a mean of 0.1 kJ/mol (0.04%). That leaves out 1 whose repeat hadn't ended.", "doubts": ["Some of these results are doubtful; see the notes after them."], "products_less_reactants": {"enthalpy_at_298_K_kJ_per_mol": {"ωB97M-V": 355.3, "PBE0-D3(BJ)": 375.7, "r²SCAN-D4": 374.5, "ωB97M(2)": 357.5, "CCSD(T)": 334.0}, "agreement": "The 5 values agree on its sign. They span 42 kJ/mol, or 12% of ωB97M-V's.", "its_parts_kJ_per_mol": {"ωB97M-V electronic energy": 362.1, "spin–orbit shift": 0.0, "PBE0-D3(BJ) zero-point energy": -11.3, "heating to 298 K": 4.5}, "PBE0-D3(BJ)_entropy_at_298_K_J_per_mol_K": 123, "ωB97M-V_Gibbs_energy_at_1_bar_kJ_per_mol": {"298 K": 319, "500 K": 293, "700 K": 269}, "D3(BJ)_dispersion's_part_of_PBE0's_value_kJ_per_mol": 5.2}, "barrier": {"path": "One step, in the reactant's spin, in which a hydrogen moves from the centre to the ligand, which leaves. No other mechanism was searched, and one may be faster.", "search": "It's the lowest found in 24 tries with the learned potential OrbMol-v2, refined in PBE0-D3(BJ). Only the potential's own saddle, which lies close by, was followed downhill to both sides.", "check_against_measurements": "This reaction counts as unchecked, as the check had too few cases like it. A check on 9 measured activation energies (of β-hydride elimination from alkyls of B, Al and Ga, and of the decay of SiH4, Si2H6 and GeH4) missed its marks, as only 5 gave a saddle in PBE0. With ωB97M-V added for such saddles, 9 of the same cases give one, and ωB97M-V is off by a mean of 10 kJ/mol (6.3%), and most on Si2H6, whose saddle lies under its products. Its changes between like molecules are 83% off, and too few are clear for a verdict.", "from_the_separate_reactants_to_the_saddle_without_tunnelling": {"enthalpy_at_298_K_kJ_per_mol": {"ωB97M-V": 391.7, "PBE0-D3(BJ)": 383.9, "r²SCAN-D4": 372.0, "ωB97M(2)": 395.4, "CCSD(T)": 380.9}, "agreement": "The 5 values agree on its sign. They span 23 kJ/mol, or 6% of ωB97M-V's.", "its_parts_kJ_per_mol": {"ωB97M-V electronic energy": 400.8, "spin–orbit shift": 0.0, "PBE0-D3(BJ) zero-point energy": -9.2, "heating to 298 K": 0.1}, "PBE0-D3(BJ)_entropy_at_298_K_J_per_mol_K": 1, "ωB97M-V_Gibbs_energy_at_1_bar_kJ_per_mol": {"298 K": 391, "500 K": 392, "700 K": 392}, "D3(BJ)_dispersion's_part_of_PBE0's_value_kJ_per_mol": -1.6}, "saddle_in_PBE0-D3(BJ)": {"imaginary_wavenumber_cm⁻¹": 895, "breaking": [{"bond": "B–H", "length_Å": 1.283, "order": 0.59}, {"bond": "B–C", "length_Å": 2.053, "order": 0.67}], "forming": [{"bond": "C–H", "length_Å": 1.33, "order": 0.36}], "moving_hydrogen's_intrinsic_charge_e": 0.19, "centre's_intrinsic_charge_e": -0.24, "atoms_Å": "B 0.000 0.000 0.000; H 0.505 0.111 1.079; H -1.175 0.397 -0.328; C -3.163 1.029 2.696; C -2.043 0.287 1.977; C -2.475 -1.125 1.600; C -1.595 1.053 0.749; H -2.858 2.039 2.978; H -4.046 1.111 2.056; H -3.458 0.499 3.604; H -1.187 0.212 2.655; H -1.662 -1.681 1.124; H -3.312 -1.099 0.896; H -2.795 -1.685 2.480; H -1.006 1.947 0.949; H -2.454 1.339 0.130"}}, "rates": {"method": "Transition-state theory for this one path, with no tunnelling or recrossing. It's capped where the step or its reverse would outrun the collisions of hard spheres 5 Å across. It's the forward rate alone, in the high-pressure limit, so a small molecule at a reactor's pressure can be far slower, and a surface far faster. The rates aren't checked against measurements, and an error of 10 kJ/mol changes one 8-fold at 300 °C. The methods share their entropies, whose error can be tenfold too, and isn't in the spread.", "200 °C": {"log10_of_the_rate_per_s": {"ωB97M-V": -30.3, "PBE0-D3(BJ)": -29.4, "r²SCAN-D4": -28.1, "ωB97M(2)": -30.7, "CCSD(T)": -29.1}, "spread_across_methods_in_powers_of_ten": 2.6, "in_ωB97M-V": {"set_by": "the saddle", "ΔH_kJ_per_mol": 392, "log10_of_the_prefactor_of_exp(−ΔH/RT)_per_s": 13.0}}, "300 °C": {"log10_of_the_rate_per_s": {"ωB97M-V": -22.6, "PBE0-D3(BJ)": -21.9, "r²SCAN-D4": -20.8, "ωB97M(2)": -23.0, "CCSD(T)": -21.7}, "spread_across_methods_in_powers_of_ten": 2.1, "in_ωB97M-V": {"set_by": "the saddle", "ΔH_kJ_per_mol": 391, "log10_of_the_prefactor_of_exp(−ΔH/RT)_per_s": 13.0}}, "400 °C": {"log10_of_the_rate_per_s": {"ωB97M-V": -17.3, "PBE0-D3(BJ)": -16.7, "r²SCAN-D4": -15.8, "ωB97M(2)": -17.6, "CCSD(T)": -16.5}, "spread_across_methods_in_powers_of_ten": 1.8, "in_ωB97M-V": {"set_by": "the saddle", "ΔH_kJ_per_mol": 391, "log10_of_the_prefactor_of_exp(−ΔH/RT)_per_s": 13.1}}}, "species": [{"species": "BH2(iBu)", "name": "isobutylborane", "formula": "C4H11B", "spin": "singlet", "starts_relaxed": {"by the learned potential": 32, "by DFT, until clearly higher": 2}, "in_PBE0-D3(BJ)": {"bonds_to_the_centre": [{"ligand": "H", "count": 2, "distances_Å": {"B–H": 1.198}, "bond_order": 0.98, "relaxed_force_constant_N_per_m": 368, "ligand's_intrinsic_charge_e": 0.02}, {"ligand": "iBu", "count": 1, "distances_Å": {"B–C": 1.548}, "bond_order": 1.08, "relaxed_force_constant_N_per_m": 384, "ligand's_intrinsic_charge_e": -0.09}], "angles_degrees": {"C–B–H": [120, 121], "H–B–H": [118]}, "centre's_charge_e": {"intrinsic": 0.06, "Bader": 1.93}, "dipole_moment_D": 0.67, "highest_filled_level_eV": -8.66, "orbital_gap_eV": 7.43, "zero_point_energy_kJ_per_mol": 370.7, "entropy_at_298_K_J_per_mol_K": 342, "strongest_harmonic_infrared_bands_[cm⁻¹,km/mol]": [[2561, 115], [2637, 146], [3032, 42], [3106, 64], [3116, 68]], "atoms_Å": "B 0.000 0.000 0.000; H -0.255 0.485 -1.065; H 0.516 0.694 0.831; C -1.324 -1.449 2.515; C -0.185 -2.024 1.686; C -0.194 -3.544 1.736; C -0.258 -1.505 0.254; H -1.301 -0.356 2.517; H -2.291 -1.762 2.109; H -1.274 -1.786 3.553; H 0.758 -1.672 2.121; H 0.641 -3.966 1.172; H -1.119 -3.937 1.302; H -0.127 -3.912 2.762; H -1.179 -1.845 -0.238; H 0.538 -1.972 -0.359"}}, {"species": "BH", "name": "boron monohydride", "formula": "HB", "spin": "singlet", "spins_tried": ["singlet", "triplet"], "starts_relaxed": {"by the learned potential": 18, "by DFT, until clearly higher": 2}, "in_PBE0-D3(BJ)": {"bonds_to_the_centre": [{"ligand": "H", "count": 1, "distances_Å": {"B–H": 1.234}, "bond_order": 1.0, "relaxed_force_constant_N_per_m": 301, "ligand's_intrinsic_charge_e": 0.01}], "centre's_charge_e": {"intrinsic": -0.01, "Bader": 0.68}, "dipole_moment_D": 1.41, "highest_filled_level_eV": -6.81, "orbital_gap_eV": 4.51, "zero_point_energy_kJ_per_mol": 14.1, "entropy_at_298_K_J_per_mol_K": 172, "strongest_harmonic_infrared_bands_[cm⁻¹,km/mol]": [[2352, 261]], "atoms_Å": "B 0.000 0.000 0.000; H -0.679 0.553 0.870"}}, {"species": "isobutane", "name": "isobutane", "formula": "C4H10", "smiles": "CC(C)C", "spin": "singlet"}], "notes_on_the_results": {"doubts": ["The DFT code warned of BH in r²SCAN-D4 (unstable start), so that method's value is less sure."]}, "run_times": ["search over shapes, conformers and spins, with the learned potential OrbMol-v2, 3 runs (2 to 16 atoms): 12 to 81 s each on 4 vCPUs (AMD EPYC).", "PBE0-D3(BJ) relaxations and vibrations, in the DFT code, 3 runs (2 to 16 atoms): 19 to 109 s each on 4 vCPUs (AMD EPYC).", "single points in four functionals, with PBE0's charges and bond orders, in the DFT code, 4 runs (2 to 16 atoms): 21 to 202 s each on 4 vCPUs (AMD EPYC).", "CCSD(T) in a triple-zeta basis, and MP2 in a quadruple-zeta one, in the DFT code, 3 runs (14 to 16 atoms): 26 to 77 s each on 16 vCPUs (AMD EPYC).", "CCSD(T) in a triple-zeta basis, and MP2 in a quadruple-zeta one, in the DFT code (2 atoms): 8 s on 4 vCPUs (AMD EPYC).", "search for the saddle point, with the learned potential OrbMol-v2 (16 atoms): 322 s on 4 vCPUs (AMD EPYC).", "PBE0-D3(BJ) saddle search and vibrations, in the DFT code (16 atoms): 213 s on 4 vCPUs (AMD EPYC)."]}